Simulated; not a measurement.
{"formula": "YHfIn6", "space_group": "P4/mmm", "property": "Bader charges", "method": {"name": "r²SCAN, with Bader's analysis of the density", "program": "our DFT code", "known_error": "In our tests on over 100 crystals, our DFT code's and VASP's mean charges of an element differed by 0.01 e in the median, and by about 0.3 e at most, in perchlorates, where our DFT code's match a calculation with all the electrons."}, "notes": ["Sites are numbered by element in the order of the structure's list, and are given only where an element's atoms differ by 0.05 e or more.", "A Bader charge is not an oxidation state: in a salt it's usually smaller, and in an alloy it also counts how the atoms share the space.", "Our own script averages the atoms' charges, and gives any maximum of the density on a bond between two like atoms of a non-metal or metalloid to those atoms.", "Electrons between the atoms, as in an electride, count as an atom's unless the density has a maximum there.", "The values leave out spin–orbit coupling."], "structure": {"cell": {"a": 4.547, "c": 9.026}, "sites": [["Y", "1a", 0, 0, 0], ["Hf", "1b", 0, 0, 0.5], ["In", "1c", 0.5, 0.5, 0], ["In", "1d", 0.5, 0.5, 0.5], ["In", "4i", 0, 0.5, 0.2583]], "relaxed_in": "r²SCAN", "starting_structure": "a calculated one from the Alexandria database"}, "values": {"mean_charges_e": {"Y": 1.46, "Hf": 1.11, "In": -0.43}, "charges_of_unlike_sites_e": {"In1": -0.5, "In2": -0.35, "In3": -0.43}, "mean_basin_volumes_Å3": {"Y": 17.0, "Hf": 18.6, "In": 25.2}}, "ground_state": {"method": "r²SCAN", "program": "our DFT code", "energy_above_hull_meV_per_atom": 39, "magnetic_order": "none"}, "run_times": {"this_property": ["Our DFT code, r²SCAN single point with Bader charges (8 atoms, 486 k-points): 23 s on 4 vCPUs (AMD EPYC)."]}}